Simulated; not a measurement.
{"formula": "InGaSe3", "space_group": "P2_1/m", "property": "band gap", "method": {"name": "HSE06, without phonons or spin–orbit coupling, but for the values that name the coupling", "program": "dft", "known_error": "In our tests on 150 semiconductors to which it gave 1 to 4 eV, HSE06 missed the measured gap by 0.3 eV on average, and was up to about 1 eV too narrow in ionic ones."}, "notes": ["HSE06's band edges were sought on its k-mesh, at points where the ground state's bands lie at or near their edges, and where its own levels pointed to a narrower gap. So a place that symmetry doesn't fix is usually taken from those bands, and is only rough.", "Coordinates of k are in the reciprocal axes of the conventional cell."], "caution": "The crystal's structure or ground state is in some doubt; see the notes after the results.", "structure": {"cell": {"a": 6.523, "b": 3.872, "c": 11.259, "beta": 111.52}, "sites": [["In", "2e", 0.1212, 0.25, 0.1753], ["Ga", "2e", 0.3942, 0.25, 0.7408], ["Se", "2e", 0.0149, 0.25, 0.706], ["Se", "2e", 0.4692, 0.75, 0.6322], ["Se", "2e", 0.7192, 0.25, -0.0564]], "relaxed_in": "r²SCAN+rVV10", "starting_structure": "a calculated one from the Alexandria database"}, "values": {"band_gap_eV": 1.89, "gap_type": "indirect", "valence_top_at": "near k = (0.25, 0, −0.17)", "conduction_bottom_at": "near k = (0.32, 0, 0.27)", "least_direct_gap_eV": 1.95, "least_direct_gap_at": "near k = (0.34, 0, 0.2)", "band_gap_with_spin_orbit_eV": 1.87}, "ground_state": {"method": "r²SCAN+rVV10", "program": "dft", "energy_above_hull_meV_per_atom": 47, "band_gap_eV": 1.47, "magnetic_order": "none"}, "notes_on_the_results": {"notes": ["At their nearest, the two edges' k-points lie 0.30 Å⁻¹ apart.", "The gap with spin–orbit coupling is HSE06's, less the 0.02 eV that the coupling takes from the gap in r²SCAN on this structure.", "The remaining notes are on the crystal's structure and ground state.", "The crystal's relaxation moved far from the starting structure.", "The crystal lies 47 meV per atom above another structure of this formula, one from the Materials Project in space group P6_1."]}, "run_times": {"this_property": ["HSE06 single point with band energies (10 atoms, 60 k-points, bands at 10 k-points): 45 s on 16 vCPUs (Intel Xeon).", "r²SCAN single point, 2 runs (10 atoms): 9 s (36 k-points) and 32 s (150 k-points) on 4 vCPUs (Intel Xeon).", "r²SCAN single point with band energies (10 atoms, 36 k-points, bands at 85 k-points): 11 s on 16 vCPUs (Intel Xeon).", "r²SCAN single point with band energies, 2 runs (10 atoms, 36 k-points): 25 s (bands at 40 k-points) and 27 s (bands at 44 k-points) on 4 vCPUs (Intel Xeon).", "r²SCAN+SOC single point with band energies (10 atoms, 36 k-points, with a search for the band edges over many further k-points): 13 s on 16 vCPUs (Intel Xeon).", "Together these used 25 vCPU-minutes.", "Of these, the runs added for a study of the band edges with spin–orbit coupling (methods run: r²SCAN, r²SCAN+SOC) used 13 vCPU-minutes.", "A calculation may also rest on runs that weren't added for it."]}}